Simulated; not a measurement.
{"formula": "BaTi4O9", "space_group": "Pmmn", "property": "point defect", "of": {"defect": "Cl on O's site", "site": ["O", "4e", 0.25, 0.5956, 0.938]}, "method": {"name": "HSE06 supercell at one k-point, with the atoms relaxed from where r²SCAN left them after a search in PBEsol, and corrected for its size, with r²SCAN's changes of energy in a larger supercell of 224 atoms", "program": "VASP 6.6.1, with our DFT code for the band gap and the permittivities, and pydefect 0.10.1 for the correction", "known_error": "Twenty donors' levels were 0.13 eV from measured ones on average, but the eight deeper than 0.1 eV were 0.3 off and the worst 1.2; those tests had no larger supercell and no relaxation in the hybrid."}, "notes": ["Only the nearest neighbours are listed, so longer bonds may be left out. An element's sites are numbered in the order in which the structure lists them.", "In such a compound of Ti, HSE06's gap may be too wide as well as too narrow, and the levels' depths err with it.", "The remaining notes are on the crystal's structure and ground state.", "In a wide-gap oxide of Ti, V, Nb, Ta, Mo or W, the gap in r²SCAN is typically 0 to 15% below the measured edge of absorption, by our tests."], "caution": "Some of these results are doubtful; see the notes after them.", "values": {"host_band_gap_eV": 4.46, "stable_charges": [1, 0], "further_charges_may_be_stable": true, "transition_levels": [{"charges": "+1/0", "above_valence_band_eV": 3.8, "below_conduction_band_eV": 0.66}], "capture_of_a_carrier": {"charge_before": 0, "captures": "hole", "zero_phonon_line_eV": 3.8, "relaxation_energy_eV": 0.88, "mean_phonon_energy_meV": 85, "huang_rhys_factor": 10.3, "classical_barrier_to_nonradiative_capture_eV": 2.43, "emission_peak_if_radiative_eV": 2.92, "emission_width_at_300_K_eV": 0.67}}, "structure": {"origin_choice": 2, "cell": {"a": 3.786, "b": 14.571, "c": 6.323}, "sites": [["Ba", "2a", 0.25, 0.25, 0.2118], ["Ti", "4e", 0.25, 0.538, 0.695], ["Ti", "4e", 0.25, 0.6284, 0.248], ["O", "2b", 0.25, 0.75, 0.1604], ["O", "4e", 0.25, 0.0104, 0.3485], ["O", "4e", 0.25, 0.0994, 0.7593], ["O", "4e", 0.25, 0.5956, 0.938], ["O", "4e", 0.25, 0.6511, 0.5431]], "relaxed_in": "r²SCAN", "starting_structure": "a calculated one from the Materials Project"}, "ground_state": {"method": "r²SCAN", "program": "our DFT code", "energy_above_hull_meV_per_atom": 9, "magnetic_order": "none"}, "notes_on_the_results": {"notes": ["Charges from +1 to −1 were calculated, in a supercell of 112 atoms whose images lie 9.9 Å apart. There, at one mean-value k-point, away from Γ, VASP relaxed 33 defect structures with PBEsol, and then, with r²SCAN, the best at each charge that the defect held. A relaxation stops, often at its first step in the second functional, once it is predicted to gain under 4 meV more in the first or 8 meV in the second, and that gain is counted. One that runs out of steps may have up to 50 meV left. The size correction (after Kumagai and Oba) uses a static permittivity of 37 to 57 by axis. Each of three sites of O had its own search through the charges. The numbers here are for the site O4, on which the defect costs least in r²SCAN, to within 0.05 eV, at a charge of 0. Of the five sites that O has, only three were calculated.", "VASP then relaxed the perfect cell and four of the defect's structures in HSE06, on the same lattice. The perfect cell's atoms moved by up to 0.03 Å, which gained 0.11 eV, and the defect's structures were given the same moves beforehand. The valence-band top is the perfect cell's highest level, moved by r²SCAN's step from its k-point to the true top. The gap of 4.46 eV is HSE06's by our DFT code on r²SCAN's structure, plus the 0.03 eV by which relaxing widened it at the cell's k-point.", "With r²SCAN, VASP also relaxed the states that are stable or nearly so in a larger supercell, of 224 atoms whose images lie 14.7 Å apart, and corrected them likewise. That changed their energies by −0.03 eV at +1 and −0.05 eV at 0. HSE06 wasn't run in that cell, and its energies at those charges are given the same changes.", "As the Fermi level rises through the gap, the defect's charge goes from +1 to 0. (+1/0) lies 3.80 eV above the valence-band top and 0.66 eV below the conduction-band bottom. No negative state was found to be stable in the gap (but no starting structure put a second electron into the first one's distortion).", "Counting from the valence-band top, the study from r²SCAN's energies, in HSE06's gap of 4.43 eV on r²SCAN's structure, has (+1/0) at 3.83 eV. That study's energy at a charge of 0 isn't plain r²SCAN's, whose self-interaction tends to spread a carrier. The trapped electron's energy is taken from its orbital, as calculated in the same structure without that carrier.", "At a charge of +1, it has 2 Ti at 2.27 to 2.40 Å, 2 O at 2.69 to 2.74 Å and 2 Ba at 3.16 Å, where O had 2 Ti at 1.74 to 2.03 Å, 2 O at 2.61 to 2.66 Å and 2 Ba at 3.08 Å. At a charge of 0, with one unpaired electron and 83% of the atoms' spin on one Ti, it has 2 Ti at 2.28 to 2.37 Å, 2 O at 2.72 Å and 2 Ba at 3.12 Å, where O had 2 Ti at 1.74 to 2.03 Å, 2 O at 2.61 to 2.66 Å and 2 Ba at 3.08 Å.", "The defect's own relaxation in HSE06 gained 0.03 eV at +1, 0.12 eV at 0 and 0.21 eV at −1. With self-interaction taken out, the study in r²SCAN traps an electron 0.60 eV from the conduction-band bottom, at a charge of 0. Methods can differ by half an eV or more on such a carrier, even on one structure.", "At a charge of 0 the defect can capture a hole from the valence-band top, which frees 3.80 eV. The atoms then move, by 1.6 amu^½ Å in mass-weighted distance, and give 0.88 eV to phonons, so the emission peaks at 2.92 eV. Of that relaxation, 0.28 eV is the correction for the cell's size, mostly for the ions' polarisation beyond it. The motion and its forces are only those within the cell. By the forces that set off that motion, the phonons' mean energy is 85 meV, and so the Huang–Rhys factor is 10. That makes the band 0.64 eV wide at half its height in the cold, and 0.67 eV at 300 K. The two states' parabolas cross 2.4 eV up, which is the classical barrier to capture without light. Any error in HSE06's gap passes into these energies. Stiff modes rule the phonons' mean energy, so the Huang–Rhys factor is a lower bound. In our one test, HSE06 put the emission of C in GaN 0.6 eV too low.", "At a charge of −1 the extra electrons spread widely from each of the search's usual starting structures that settled in PBEsol, whose conduction band lies too low. A DX centre isn't ruled out.", "The levels on the other sites are only for information, and are from r²SCAN's energies in the first supercell, counted from HSE06's valence-band top. On O1 it costs 0.22 eV more in mid-gap, and has (+1/0) at 3.83 eV. On O2 it costs 1.34 eV more in mid-gap, and has (+1/0) at 4.09 eV."]}, "run_times": {"this_property": ["Our DFT code, r²SCAN single point (28 atoms, 24 k-points): 21 s on 4 vCPUs (AMD EPYC).", "Our DFT code, HSE06 single point with band energies (28 atoms, 18 k-points, bands at 8 k-points): 3.5 min on 16 vCPUs (AMD EPYC).", "Our DFT code, r²SCAN single point with band energies (28 atoms, 64 k-points, bands at 4 k-points): 36 s on 4 vCPUs (AMD EPYC).", "Our DFT code, r²SCAN DFPT Γ-point phonons, permittivity and Born charges with their ground state (28 atoms, 24 k-points, further k-points of its own for the field's response): 1.8 min on 16 vCPUs (Intel Xeon).", "pydefect, finite-size charge corrections, 51 runs: 2 to 11 s each on 4 vCPUs (AMD EPYC), summing to 2.8 min.", "Its runs, timed or not, include those on the perfect crystal, and the semilocal search for the defect's structures."]}}